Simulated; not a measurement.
{"formula": "La3IrGa", "space_group": "C2/m", "property": "Bader charges", "method": {"name": "r²SCAN, with Bader's analysis of the density", "program": "our DFT code", "known_error": "In our tests on over 100 crystals, our DFT code's and VASP's mean charges of an element differed by 0.01 e in the median, and by about 0.3 e at most, in perchlorates, where our DFT code's match a calculation with all the electrons."}, "notes": ["Sites are numbered by element in the order of the structure's list, and are given only where an element's atoms differ by 0.05 e or more.", "A Bader charge is not an oxidation state: in a salt it's usually smaller, and in an alloy it also counts how the atoms share the space.", "Our own script averages the atoms' charges, and gives any maximum of the density on a bond between two like atoms of a non-metal or metalloid to those atoms.", "The values leave out spin–orbit coupling."], "caution": "Some of these results are doubtful; see the notes after them.", "structure": {"cell": {"a": 14.933, "b": 4.558, "c": 10.167, "beta": 121.78}, "sites": [["La", "4i", 0.097, 0, 0.4432], ["La", "4i", 0.3352, 0, 0.1775], ["La", "4i", 0.3649, 0, 0.8023], ["Ir", "4i", 0.2751, 0, 0.4104], ["Ga", "4i", 0.0648, 0, 0.9308]], "relaxed_in": "r²SCAN", "starting_structure": "a calculated one from the Alexandria database"}, "values": {"mean_charges_e": null}, "ground_state": {"method": "r²SCAN", "program": "our DFT code", "energy_above_hull_meV_per_atom": 99, "magnetic_order": "ferrimagnetic", "kind_of_order_is_decided_in_this_method": false}, "notes_on_the_results": {"notes": ["A run for this analysis departs from the ground state's: a moment differs by 0.36 μB. So one of the two isn't converged, or they are in different states. For that reason its figures, which follow, don't count as the crystal's values.", "Bader charges, in e, as each element's mean: La +1.11, Ir −1.82 and Ga −1.51.", "Where an element's atoms differ, their charges by site are: La1 +1.03, La2 +1.05 and La3 +1.25.", "The atoms' regions have mean volumes, in Å³, of: La 27.6, Ir 31.0 and Ga 33.3.", "The remaining notes are on the crystal's structure and ground state.", "DFT often gives a metal weak moments that the real one lacks, so this one's may not be real."]}, "run_times": {"this_property": ["Our DFT code, r²SCAN single point with Bader charges (10 atoms, 300 k-points, spin-polarised): 1.9 min on 16 vCPUs (Intel Xeon)."]}}